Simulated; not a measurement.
{"what": "The least recoil energy that knocks F off a surface, as in sputtering and in the ion step of plasma atomic layer etching", "surface": "fluorinated monoclinic ZrO₂(-111), with 18.0 F per nm²", "kick": "It's given to the F atom, along the outward normal.", "series": "Other records change the material, its ending, the modifier, its coverage, the kicked atoms or the angle.", "method": "Born–Oppenheimer molecular dynamics in plane-wave PAW DFT, with r²SCAN in VASP, a cutoff of 400 eV and no dipole correction. It has Γ alone, Gaussian smearing of 0.08 eV, whose free energy it follows, and the PAW files F, O and Zr_sv.", "search": "The kicked atoms are given one common velocity, and the rest start still, at 0 K. Velocity Verlet moves them on VASP's forces, with no thermostat and a time step that keeps each move under about 0.1 Å. As bonds stretch, the electrons are solved again from spin-polarised starts, and a lower state is taken. A trial near the threshold then goes back to about where that state became the lower. The energy that it still gains is added to the outward motion of the kicked atoms and their ligands. A trial ends once the leading atom has turned back, or has come clear, with whatever it carries, by 2.5 Å more than the covalent radii's sum and at least 4 Å, or by 0.8 Å less once it's over the whole slab and pulled by under 0.2 eV/Å. One that does neither in 1.6 ps or 700 steps, or that nears the slab's next image, counts as not leaving. One that is clear counts as leaving if it has energy to spare. That is its kinetic energy along the normal, less the binding that remains and the numerical drift of the total energy, of which a hot molecule, or one with atoms that weren't kicked, is charged only its rise's share. The binding comes from the slab and the fragment calculated apart, each neutral and as it stands. Kicks are tried until one that takes it off and one that doesn't lie within 6%. That assumes that a stronger kick never does less, which can fail where the atom runs into others or can take them with it. Where that seemed likely, a weaker kick was tried too.", "limits": "This is one site and one direction, and counts only the first flight. What leaves is taken to be neutral, and the electrons stay in their lowest state that was found. Their total spin is free to change, which a real flight may be too quick for, and would then cost more. There are no vibrations, which would spread the threshold, and no spin–orbit coupling, which would lower it for a heavy open-shell atom. It isn't the ion energy at which sputtering begins, since an ion passes on only part of its energy, and that has to be turned outwards.", "check_against_measurements": "Three thresholds in r²SCAN were checked against electron-beam damage. A threshold's largest part is the energy to free an atom, which was checked by 24 elements' cohesive energies, without zero-point or spin–orbit terms. In r²SCAN those are a mean of 0.36 eV (6%) off, and the differences between elements 0.51 eV (25%), of which 94% have the right sign. The three thresholds meet the marks that were set beforehand, and those differences miss theirs, of 20%. Neither check has a surface of this sort, so it's unchecked.", "slab": "Zr₃₆F₄₈O₄₈, over 133 Å². The slab was cut from the bulk crystal, with 3 trilayers, of which the lowest is held. Some of the top layer's O were each exchanged for two F, at places that were sought with the learned potential PET-MAD and ranked in r²SCAN+rVV10. That layer is an oxyfluoride, with about a quarter of the F below the surface. Its back has the same ending, which is held too. A search found a rearranged form of the unmodified surface that r²SCAN+rVV10 puts 1.83 eV a cell lower, which wasn't used. Its lattice is r²SCAN+rVV10's, from our DFT code. Its free atoms were relaxed in r²SCAN in VASP, to a largest force of 0.03 eV/Å.", "threshold_in_r²SCAN": {"eV": 7.08, "between_eV": [6.801, 7.175], "found": "where the spare energy vanishes, by interpolation", "the_F_leaves_just_above_it_as": "F", "ratio_to_the_frozen_removal_energy": 1.07}, "the_kicked_atoms": {"about": "In r²SCAN, before the kick. Bonds are judged by distance, up to 1.25 times the covalent radii's sum, but none is counted between a compound's cations, and only one for an H on a non-metal. Bader's charges scatter by about 0.1 e between like atoms.", "kicked_mass_Da": 19.0, "depth_of_the_F_under_the_highest_atom_Å": 0.0, "bonds_to_the_rest_Å": {"F–Zr": [1.9]}, "Bader_charges_e": {"the_kicked_F": -0.64, "mean_of_the_atoms_that_hold_it": {"Zr": 2.77}}, "the_slab's_gap_on_these_k_points_eV": 4.7}, "frozen_removal_energy": {"about": "The energy to take the kicked atoms far away with every atom frozen, theirs and the slab's, as single points on the r²SCAN structure. The slab and the free atoms are each neutral, and each the lowest that a few starting spins led to. The other methods start from r²SCAN's electronic states, and only rVV10 has long-range dispersion. Nothing relaxes, so it's more than a desorption energy.", "eV": {"r²SCAN": 6.61, "r²SCAN+rVV10": 6.68, "PBEsol": 6.95, "RPBE": 6.31, "HSE06": 6.37}, "the_methods": "agree that it costs energy", "spread_eV": 0.64, "spread_%_of_r²SCAN's": 9.7, "moments_in_r²SCAN_μB": {"free F": 1, "the slab that is left": 1.0}}, "trials_in_r²SCAN": [{"kick_eV": 6.801, "outcome": "F comes clear, but would fall back", "after_fs": 79, "steps_calculated": 38, "highest_rise_Å": 3.25, "kinetic_energy_along_the_normal_eV": 0.58, "binding_that_remains_eV": 0.82, "spare_eV": -0.31, "gained_by_changes_of_spin_state_eV": 0.04, "drift_of_the_total_energy_%_of_the_kick": 1.0}, {"kick_eV": 7.175, "outcome": "F leaves", "after_fs": 68, "steps_calculated": 37, "highest_rise_Å": 3.24, "kinetic_energy_along_the_normal_eV": 0.98, "binding_that_remains_eV": 0.81, "spare_eV": 0.1, "gained_by_changes_of_spin_state_eV": 0.04, "drift_of_the_total_energy_%_of_the_kick": 0.9}, {"kick_eV": 7.57, "outcome": "F leaves", "after_fs": 60, "steps_calculated": 36, "highest_rise_Å": 3.17, "kinetic_energy_along_the_normal_eV": 1.39, "binding_that_remains_eV": 0.84, "spare_eV": 0.5, "gained_by_changes_of_spin_state_eV": 0.04, "drift_of_the_total_energy_%_of_the_kick": 0.7}, {"kick_eV": 9.551, "outcome": "F leaves", "after_fs": 40, "steps_calculated": 33, "highest_rise_Å": 2.94, "kinetic_energy_along_the_normal_eV": 3.53, "binding_that_remains_eV": 1.01, "spare_eV": 2.45, "gained_by_changes_of_spin_state_eV": 0.02, "drift_of_the_total_energy_%_of_the_kick": 0.8}], "the_slowest_flight_that_left": {"about": "In r²SCAN, after the kick of 7.175 eV. The rise, the kinetic energy and the pull are along the normal, for the centre of mass of the kicked atoms with any ligands that hung on them, less any that have broken away. Their moment is that within the PAW spheres, which hold only part of it.", "columns": ["fs", "rise_Å", "kinetic_energy_eV", "the_cell's_potential_energy_eV", "pull_back_eV_per_Å", "moment_μB"], "rows": [[6.56, 0.54, 5.63, 1.56, 3.93, 0.0], [14.32, 1.07, 3.74, 3.34, 3.04, 0.0], [22.14, 1.5, 2.59, 4.41, 2.22, 0.0], [33.57, 2.03, 1.67, 5.32, 1.37, 0.0], [47.31, 2.55, 1.23, 5.72, 0.66, 0.4], [62.81, 3.07, 1.02, 5.94, 0.24, 0.49]], "hardest_pull_eV_per_Å": 3.93, "at_a_rise_of_Å": 0.54, "as_F_comes_clear": {"angle_from_the_normal_deg": 15, "kinetic_energy_of_its_sideways_motion_eV": 0.07, "kinetic_energy_of_the_slab_eV": 0.21, "largest_move_of_an_atom_of_the_slab_Å": 0.31}}, "least_energy_of_a_particle_that_could_give_the_kick": {"about": "By the kinematics of one elastic head-on collision, from the r²SCAN threshold. They hold only for one direct hit from behind the atom, as by an electron that has crossed a thin foil, and aren't thresholds for a plasma's ions.", "an_ion_eV": {"He": 12.3, "Ne": 7.09, "Ar": 8.1, "Kr": 11.7, "Xe": 16.0}, "an_electron_keV": 58.0}, "tests_of_the_method": {"The frozen removal energy in r²SCAN on a shifted 2×2 mesh": {"eV": 6.61, "difference_eV": 0.0, "difference_%": 0.0}}, "structure": {"about": "In Å, with atoms counted from 0.", "cell": [[11.97, 0.0, 0.0], [-4.981, 11.115, 0.0], [0.0, 0.0, 24.9]], "symbols": ["F", "F", "F", "F", "F", "F", "F", "F", "F", "F", "F", "F", "F", "F", "F", "F", "F", "F", "Zr", "Zr", "Zr", "O", "O", "O", "Zr", "Zr", "Zr", "Zr", "Zr", "Zr", "F", "F", "F", "Zr", "Zr", "Zr", "F", "F", "F", "O", "O", "O", "O", "O", "O", "O", "O", "O", "O", "O", "O", "O", "O", "O", "O", "O", "O", "Zr", "Zr", "Zr", "O", "O", "O", "Zr", "Zr", "Zr", "Zr", "Zr", "Zr", "O", "O", "O", "Zr", "Zr", "Zr", "O", "O", "O", "O", "O", "O", "O", "O", "O", "O", "O", "O", "O", "O", "O", "O", "O", "O", "F", "F", "F", "Zr", "Zr", "Zr", "F", "F", "F", "Zr", "Zr", "Zr", "Zr", "Zr", "Zr", "O", "O", "O", "Zr", "Zr", "Zr", "F", "F", "F", "F", "F", "F", "F", "F", "F", "F", "F", "F", "F", "F", "F", "F", "F", "F"], "positions": [[-1.879, 9.416, 2.0], [3.769, 5.708, 2.004], [9.416, 1.998, 2.005], [0.907, 5.067, 2.582], [7.224, 8.771, 2.582], [6.556, 1.361, 2.582], [2.499, 2.95, 2.812], [8.82, 6.657, 2.812], [3.168, 10.36, 2.813], [-0.054, 2.424, 2.918], [0.618, 9.832, 2.919], [6.268, 6.127, 2.92], [7.983, 3.722, 3.116], [1.662, 0.015, 3.116], [2.332, 7.427, 3.116], [5.018, 4.027, 3.456], [-0.633, 7.733, 3.457], [10.669, 0.321, 3.457], [-1.568, 9.925, 3.79], [9.733, 2.516, 3.792], [4.082, 6.22, 3.792], [-1.375, 4.358, 3.854], [4.276, 0.652, 3.855], [4.945, 8.062, 3.856], [0.73, 3.923, 4.081], [7.05, 7.628, 4.082], [6.382, 0.217, 4.083], [3.832, 2.529, 4.253], [-1.818, 6.235, 4.253], [4.502, 9.94, 4.254], [2.77, 4.612, 4.528], [-2.88, 8.319, 4.529], [8.421, 0.907, 4.529], [1.165, 7.793, 4.724], [6.815, 4.087, 4.724], [0.496, 0.382, 4.725], [1.828, 2.098, 4.913], [8.149, 5.802, 4.914], [2.499, 9.507, 4.915], [0.273, 5.912, 4.964], [5.924, 2.207, 4.965], [6.593, 9.616, 4.966], [-0.662, 2.122, 5.224], [0.008, 9.532, 5.225], [5.658, 5.827, 5.225], [8.57, 3.279, 5.473], [2.92, 6.984, 5.473], [-2.73, 10.69, 5.473], [4.519, 10.374, 6.207], [-1.801, 6.669, 6.206], [3.85, 2.964, 6.206], [1.004, 3.945, 6.524], [7.324, 7.65, 6.524], [6.655, 0.24, 6.524], [0.896, 7.701, 6.846], [6.547, 3.996, 6.846], [0.227, 0.291, 6.847], [5.557, 2.023, 7.133], [6.227, 9.432, 7.133], [-0.093, 5.728, 7.133], [4.92, 7.872, 7.328], [4.251, 0.462, 7.329], [-1.4, 4.168, 7.329], [0.384, 9.773, 7.35], [6.034, 6.068, 7.351], [-0.286, 2.363, 7.35], [8.606, 3.54, 7.556], [-2.695, 10.95, 7.556], [2.955, 7.245, 7.556], [-1.582, 9.147, 7.569], [9.718, 1.737, 7.569], [4.068, 5.441, 7.569], [8.419, 0.177, 7.763], [2.768, 3.882, 7.762], [-2.882, 7.587, 7.763], [2.446, 9.319, 8.055], [1.777, 1.909, 8.055], [8.097, 5.614, 8.056], [-3.982, 9.368, 8.378], [7.319, 1.958, 8.378], [1.668, 5.663, 8.378], [5.148, 10.347, 8.698], [4.479, 2.937, 8.697], [-1.171, 6.642, 8.697], [0.408, 10.025, 9.425], [-0.262, 2.615, 9.424], [6.058, 6.32, 9.425], [8.979, 3.786, 9.684], [2.659, 0.082, 9.684], [3.328, 7.491, 9.684], [3.072, 11.108, 9.926], [-3.247, 7.403, 9.927], [2.403, 3.698, 9.926], [0.18, 0.096, 9.996], [6.499, 3.802, 9.995], [0.849, 7.506, 9.995], [2.176, 9.232, 10.165], [7.826, 5.527, 10.166], [1.506, 1.822, 10.165], [6.226, 8.677, 10.385], [5.556, 1.267, 10.384], [-0.094, 4.973, 10.384], [5.165, 10.779, 10.645], [4.495, 3.368, 10.644], [-1.155, 7.074, 10.645], [-3.704, 9.382, 10.835], [7.596, 1.972, 10.834], [1.946, 5.677, 10.833], [9.704, 1.542, 11.049], [-1.597, 8.952, 11.049], [4.053, 5.247, 11.049], [-1.418, 3.389, 11.143], [4.901, 7.094, 11.144], [-0.749, 10.799, 11.144], [3.975, 9.285, 11.451], [3.305, 1.876, 11.451], [-2.345, 5.581, 11.451], [0.336, 2.183, 11.783], [1.005, 9.593, 11.784], [6.655, 5.888, 11.784], [8.402, 3.463, 12.008], [-2.899, 10.873, 12.009], [2.751, 7.168, 12.008], [6.517, 10.335, 12.082], [5.847, 2.925, 12.082], [0.198, 6.63, 12.082], [8.123, 8.218, 12.334], [7.452, 0.808, 12.333], [1.802, 4.513, 12.332], [5.228, 7.605, 12.941], [-1.091, 3.901, 12.94], [4.559, 0.197, 12.94]], "held_atoms": [0, 1, 2, 3, 4, 5, 6, 7, 8, 9, 10, 11, 12, 13, 14, 15, 16, 17, 18, 19, 20, 21, 22, 23, 24, 25, 26, 27, 28, 29, 30, 31, 32, 33, 34, 35, 36, 37, 38, 39, 40, 41, 42, 43, 44, 45, 46, 47], "kicked_atoms": [129], "direction_of_the_kick": [0, 0, 1], "moves_of_over_0.2_Å_by_the_end_of_the_trial_at_7.175_eV": {"F 114": [0.13, -0.05, 0.16], "F 119": [-0.04, 0.25, 0.19], "F 122": [0.16, -0.04, 0.16], "F 129": [-0.26, -0.36, 3.24]}}, "run_times": ["r²SCAN relaxation in VASP (132 atoms): 714 s on 32 vCPUs (Intel Xeon).", "single point in VASP (r²SCAN), 8 runs (131 to 132 atoms): 193 to 4,665 s each on 32 vCPUs (AMD EPYC, Intel Xeon).", "single points of a free atom or molecule in VASP, in several spin states (r²SCAN) (1 atoms): 45 s on 16 vCPUs (AMD EPYC).", "a leg of a r²SCAN trajectory in VASP, 12 runs (132 atoms): 2,661 to 8,803 s each on 32 vCPUs (AMD EPYC, Intel Xeon).", "single points in VASP (r²SCAN, r²SCAN+rVV10, PBEsol, RPBE), 2 runs (131 to 132 atoms): 331 to 1,698 s each on 32 vCPUs (AMD EPYC, Intel Xeon).", "single points of a free atom or molecule in VASP, in several spin states (r²SCAN, r²SCAN+rVV10, PBEsol, RPBE) (1 atoms): 59 s on 16 vCPUs (AMD EPYC).", "r²SCAN single point in VASP, with Bader's charges by critic2 (132 atoms): 221 s on 32 vCPUs (Intel Xeon).", "single points in VASP (r²SCAN, HSE06), 2 runs (131 to 132 atoms): 1,382 to 3,944 s each on 32 vCPUs (Intel Xeon).", "single points of a free atom or molecule in VASP, in several spin states (r²SCAN, HSE06) (1 atoms): 47 s on 16 vCPUs (AMD EPYC)."]}